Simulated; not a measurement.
{"formula": "Li8Mn4O11", "space_group": "P1", "property": "refractive index and optical absorption", "method": {"name": "r²SCAN+U by independent particles, moved to HSE06's gap, without excitons, local fields, phonons or spin–orbit coupling", "program": "dft", "known_error": "We have no test on magnets, and in our tests on 54 other crystals with direct gaps over 1.2 eV, it missed the refractive index measured below the gap by 3% on average."}, "notes": ["In a magnet one shift for all transitions is crude, and those within an ion's own shell, which colour many such crystals, are missing.", "The onsets share the error of HSE06's gap. In our tests on 44 magnetic insulators of 3d metals, HSE06 missed the measured gap, mostly an edge of absorption, by 0.7 eV on average, and was usually too wide.", "The remaining notes are on the crystal's structure and ground state.", "In our tests on oxides, the gap in r²SCAN with a U missed measured ones by 0.5 eV on average, and was about as often too wide as too narrow.", "r²SCAN+U can choose the wrong magnetic order, or give one to a crystal that really has none."], "structure": {"cell": {"a": 4.948, "b": 5.027, "c": 8.575, "alpha": 73.48, "beta": 84.38, "gamma": 80.36}, "sites": [["Li", "1a", 0, 0, 0], ["Li", "1a", 0.0043, 0.7239, 0.3165], ["Li", "1a", 0.2631, 0.4739, 0.08], ["Li", "1a", 0.4922, 0.8927, 0.143], ["Li", "1a", 0.5028, 0.5492, 0.4845], ["Li", "1a", 0.5487, 0.1967, 0.8071], ["Li", "1a", 0.7574, 0.971, 0.5628], ["Li", "1a", 0.9869, 0.4112, 0.6165], ["Mn", "1a", 0.2561, 0.8168, 0.7297], ["Mn", "1a", 0.2609, 0.1393, 0.3986], ["Mn", "1a", 0.7445, 0.6309, 0.8997], ["Mn", "1a", 0.7597, 0.2988, 0.2299], ["O", "1a", 0.118, 0.101, 0.2027], ["O", "1a", 0.1495, 0.788, 0.5249], ["O", "1a", 0.3649, 0.8496, 0.9271], ["O", "1a", 0.3616, 0.1874, 0.5923], ["O", "1a", 0.4021, 0.4759, 0.2782], ["O", "1a", 0.6174, 0.9637, 0.3478], ["O", "1a", 0.6158, 0.5869, 0.7071], ["O", "1a", 0.6552, 0.2716, 0.0266], ["O", "1a", 0.8685, 0.6427, 0.1016], ["O", "1a", 0.8909, 0.9637, 0.7819], ["O", "1a", 0.8995, 0.3398, 0.4203]], "relaxed_in": "r²SCAN+U (U = 1.7 eV on Mn)", "starting_structure": "a calculated one from the Open Quantum Materials Database"}, "values": {"refractive_index_at_long_wavelengths": 2.11, "electronic_permittivity": 4.47, "refractive_index_at_589_nm": 2.2, "refractive_index_at_589_nm_by_polarisation": {"at 19° from b": 2.1, "at 9° from a": 2.24, "nearly perpendicular to the ab plane": 2.27}, "birefringence_at_long_wavelengths": 0.147, "birefringence_at_589_nm": 0.171, "abbe_number": 17, "onset_of_direct_absorption_at_1_per_μm_eV": 3.37, "onset_above_band_gap_eV": 0.05, "onset_of_direct_absorption_at_10_per_μm_eV": 4.27, "direct_absorption_at_589_nm_per_μm": 0, "efficiency_of_an_ideal_solar_cell_0.5_μm_thick_by_direct_absorption_percent": 1.7}, "ground_state": {"method": "r²SCAN+U", "program": "dft", "energy_above_hull_meV_per_atom": 13, "magnetic_order": "antiferromagnetic"}, "notes_on_the_results": {"notes": ["Every transition is moved up by 1.17 eV, which makes the least direct gap 3.37 eV, as in HSE06. The band gap in HSE06 is 3.32 eV, and without phonons nothing is absorbed between the two. The calculated cell, of 46 atoms, is nearly 4 copies of a smaller one, whose bands it folds together, so the least direct gap here may be an indirect gap of that smaller cell.", "The transition across r²SCAN+U's least direct gap is weak: its Kane energy 2|p|²/m is 0.02 eV, as a mean over polarisations. The first transition at that point whose mean Kane energy is 1 eV or more lies 2.21 eV higher.", "Some polarisation reaches 1 per μm at 3.37 eV, and at 3.54 eV all of them do, a spread of 0.17 eV. The first polarisation lies at 31° from b and the last at 39° from a, 88° apart.", "Up to 10 eV, the mean ε₂, smoothed by 0.1 eV, has peaks of 0.51 at 3.6 eV, 6.8 at 5.4 eV and 5.8 at 6.3 eV."]}, "run_times": {"this_property": ["HSE06 single point with band energies (46 atoms, 20 k-points, bands at 7 k-points, spin-polarised): 5.5 min on 16 vCPUs (Intel Xeon).", "r²SCAN+U single point with independent-particle optics (46 atoms, 112 k-points, 56-point k-mesh for the optics, 294 bands, k·p interpolation between the k-points, spin-polarised): 8.2 min on 16 vCPUs (Intel Xeon).", "r²SCAN+U single point with independent-particle optics (46 atoms, 112 k-points, 1 k-point for the optics, 99 empty bands, spin-polarised): 7.2 min on 16 vCPUs (Intel Xeon).", "Together these used 5.6 vCPU-hours."]}}